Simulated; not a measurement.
{"formula": "SmCu2In", "space_group": "Fm-3m", "property": "orbital make-up of the electronic states", "method": {"name": "r²SCAN, with Löwdin's projections of the states", "program": "our DFT code", "known_error": "In our tests on 61 crystals, our DFT code and VASP agreed within 0.05 eV on a centre and 1 point on a share nine times in ten, but another choice of orbitals often changes a share by 10 to 60% of itself, and typically moves a centre by 0.1 eV, or by 0.3 for an early metal's d and 0.7 for a metal's p."}, "notes": ["Our DFT code projects the states on free atoms' orbitals, made orthogonal by Löwdin's method, and our own script averages over energy, so counts and shares are approximate.", "A shell's centre is the mean energy of the middle 80% of its filled states, over all its element's atoms, and its marks are the means around their 10% and 90% points. Its count includes its share of the bonds, so a formally empty shell has one too.", "Energies are from the Fermi level, and states are counted down to −12 eV, or −17 for Sm 5d, In 5s and In 5p. A shell may have gaps between its marks, so its centre is a mean and needn't be a level. Weight in a distant band can pull a mark far out, and the centre too.", "Densities of states are of both spins, and are converged to about 5%, except beside narrow peaks and in dips. Those at the Fermi level are averaged over about 0.1 eV, so beside a steep edge they take in its tail.", "The rest of the states lies in shells that aren't named, such as most elements' outer s, or in no orbital, as between the atoms. Most metals' empty p shells aren't projected on, so their neighbours' counts and shares take in part of that weight.", "The d shell of Sm is wide enough to take in part of the neighbours' states, so its weight in the filled states and at the Fermi level can be too high.", "These states are calculated without spin–orbit coupling, which would split In 5p.", "The remaining notes are on the crystal's structure and ground state.", "Sm is calculated as trivalent, with its 4f electrons held in the core, so their moment and levels are left out. Its PAW file is pslibrary's, regenerated with an added f projector that was set by agreement with VASP."], "structure": {"cell": {"a": 6.669}, "sites": [["Sm", "4a", 0, 0, 0], ["Cu", "8c", 0.25, 0.25, 0.25], ["In", "4b", 0.5, 0.5, 0.5]], "relaxed_in": "r²SCAN", "starting_structure": "a measured one from the Crystallography Open Database"}, "values": {"filled_shells": {"Sm 5d": {"electrons_per_atom": 2.7, "centre_eV": -2.23, "lower_mark_eV": -5.3, "upper_mark_eV": -0.3}, "Cu 3d": {"electrons_per_atom": 9.7, "centre_eV": -2.88, "lower_mark_eV": -3.5, "upper_mark_eV": -2.2}, "In 5s": {"electrons_per_atom": 1.2, "centre_eV": -5.91, "lower_mark_eV": -7.4, "upper_mark_eV": -2.0}, "In 5p": {"electrons_per_atom": 2.6, "centre_eV": -2.35, "lower_mark_eV": -4.6, "upper_mark_eV": -0.4}}, "states_at_the_fermi_level_per_eV_per_atom": 0.32, "mean_states_per_eV_per_atom_in_ranges_from_the_fermi_level": {"−1.5 to 0 eV": 0.53, "−0.3 to 0 eV": 0.42, "0 to 0.3 eV": 0.25, "0 to 1.5 eV": 0.25}, "shares_at_the_fermi_level_percent": {"Sm 5d": 47, "In 5p": 28, "Cu 3d": 13, "In 5s": 1, "the rest": 11}, "states_at_the_fermi_level_per_eV_per_atom_of_its_element": {"Sm 5d": 0.61, "Cu 3d": 0.087, "In 5s": 0.013, "In 5p": 0.35}}, "ground_state": {"method": "r²SCAN", "program": "our DFT code", "energy_above_hull_meV_per_atom": 24, "magnetic_order_without_4f_moments": "none"}, "notes_on_the_results": {"notes": ["Within 1.5 eV of the Fermi level the density of states, per eV and atom and averaged over about 0.1 eV, is highest (0.84) at −0.55 eV. It stays above half of that from −0.93 to −0.12 eV. Within 1.5 eV of the Fermi level it is lowest (0.19) at +0.50 eV."]}, "run_times": {"this_property": ["Our DFT code, r²SCAN single point with density of states (4 atoms, 9×9×9 k-mesh, 17×17×17 k-mesh for the density of states): 11 s on 4 vCPUs (AMD EPYC)."]}}